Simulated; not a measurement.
{"formula": "Sr2MnPt3Si4", "space_group": "P-4m2", "property": "Bader charges", "method": {"name": "r²SCAN, with Bader's analysis of the density", "program": "our DFT code", "known_error": "In our tests on over 100 crystals, our DFT code's and VASP's mean charges of an element differed by 0.01 e in the median, and by about 0.3 e at most, in perchlorates, where our DFT code's match a calculation with all the electrons."}, "notes": ["Sites are numbered by element in the order of the structure's list, and are given only where an element's atoms differ by 0.05 e or more.", "A Bader charge is not an oxidation state: in a salt it's usually smaller, and in an alloy it also counts how the atoms share the space.", "Our own script averages the atoms' charges, and gives any maximum of the density on a bond between two like atoms of a non-metal or metalloid to those atoms.", "Electrons between the atoms, as in an electride, count as an atom's unless the density has a maximum there.", "The values leave out spin–orbit coupling.", "The remaining notes are on the crystal's structure and ground state.", "r²SCAN can give a metal moments that are too large, or that the real one lacks, and can choose the wrong order."], "structure": {"cell": {"a": 4.262, "c": 10.157}, "sites": [["Sr", "2g", 0, 0.5, 0.2536], ["Mn", "1a", 0, 0, 0], ["Pt", "1b", 0.5, 0.5, 0], ["Pt", "2g", 0, 0.5, 0.619], ["Si", "1c", 0.5, 0.5, 0.5], ["Si", "1d", 0, 0, 0.5], ["Si", "2g", 0, 0.5, 0.8695]], "relaxed_in": "r²SCAN", "starting_structure": "a calculated one from the Alexandria database"}, "values": {"mean_charges_e": {"Sr": 1.39, "Mn": 0.56, "Pt": -1.69, "Si": 0.43}, "charges_of_unlike_sites_e": {"Pt1": -1.42, "Pt2": -1.82, "Si1": 0.9, "Si2": 0.93, "Si3": -0.05}, "mean_basin_volumes_Å3": {"Sr": 16.9, "Mn": 13.8, "Pt": 25.5, "Si": 15.1}}, "ground_state": {"method": "r²SCAN", "program": "our DFT code", "energy_above_hull_meV_per_atom": 36, "magnetic_order": "ferromagnetic"}, "run_times": {"this_property": ["Our DFT code, r²SCAN single point with Bader charges (10 atoms, 512 k-points, spin-polarised): 40 s on 16 vCPUs (AMD EPYC)."]}}